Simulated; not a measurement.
{"formula": "Sr5Si2As6", "space_group": "Pbam", "property": "relaxed structure and formation energy", "method": {"name": "r²SCAN+rVV10", "program": "dft"}, "notes": ["A learned potential took the relaxation's first steps, and DFT finished it. No distortion of lower symmetry was looked for, except any that an order of spins or orbitals brings, so the crystal may be unstable against one.", "The hull is built from a list of measured and predicted phases of these elements, in the same method. Most of those were relaxed by a learned potential and then loosely by DFT, which in a few left the potential's cell as it was.", "A label such as Sr1 counts that element's sites, in the structure's order."], "caution": "Some of these results are doubtful; see the notes after them.", "structure": {"cell": {"a": 11.77, "b": 14.478, "c": 4.085}, "sites": [["Sr", "2a", 0, 0, 0], ["Sr", "4g", 0.0724, 0.2459, 0], ["Sr", "4g", 0.1605, 0.5023, 0], ["Si", "4h", 0.1767, 0.7099, 0.5], ["As", "4g", 0.1812, 0.8154, 0], ["As", "4h", 0.0161, 0.615, 0.5], ["As", "4h", 0.1666, 0.0998, 0.5]], "relaxed_in": "r²SCAN+rVV10", "before_relaxation": {"source": "a calculated one from the Alexandria database", "space_group": "Pbam", "cell": {"a": 11.907, "b": 14.607, "c": 4.138}, "sites": [["Sr", "2a", 0, 0, 0], ["Sr", "4g", 0.0709, 0.2478, 0], ["Sr", "4g", 0.1634, 0.5036, 0], ["Si", "4h", 0.1779, 0.7104, 0.5], ["As", "4g", 0.1818, 0.8154, 0], ["As", "4h", 0.0183, 0.6122, 0.5], ["As", "4h", 0.1644, 0.101, 0.5]]}}, "values": {"formation_energy_eV_per_atom": -1.039, "energy_above_hull_meV_per_atom": 70, "cohesive_energy_eV_per_atom": 3.94, "band_gap_eV": 0.0, "states_at_fermi_level_per_eV_per_atom": 0.018, "unenhanced_sommerfeld_coefficient_mJ_per_K2_per_mol_of_atoms": 0.04, "density_g_per_cm3": 4.5, "volume_Å3_per_atom": 26.78, "magnetic_order": "none", "dimensions_of_bonding": 3, "is_polar": false, "nearest_neighbours_Å": {"Si–As": 2.34, "Sr–As": 3.05}, "neighbours": {"Sr1": "6 As (4 at 3.18 and 2 at 3.42 Å) [SrAs₆ octahedron, angles 80 to 100°]", "Sr2": "6 As at 3.05 to 3.14 Å [SrAs₆ octahedron, angles 81 to 98°]", "Sr3": "7 As at 3.12 to 3.37 Å", "Si": "4 As (1 at 2.34, 1 at 2.44 and 2 at 2.55 Å) [SiAs₄ tetrahedron, angles 103 to 112°]", "As1": "2 Si at 2.55 Å (106° apart) and 4 Sr at 3.07 to 3.42 Å", "As2 and As3": "1 Si at 2.34 to 2.44 Å and 6 Sr at 3.05 to 3.37 Å"}, "shortest_distances_of_other_pairs_Å": {"Sr–Si": 3.63, "Sr–Sr": 3.66}, "lowest_mixture_of_other_formulas": [{"formula": "Sr4SiAs4", "space_group": "P-43n", "share_of_atoms": 0.503, "formation_energy_eV_per_atom": -1.236, "structure_is_from": "the Materials Project"}, {"formula": "Sr3Si2As4", "space_group": "C2/c", "share_of_atoms": 0.441, "formation_energy_eV_per_atom": -1.009, "structure_is_from": "the Materials Project"}, {"formula": "SrAs3", "space_group": "C2/m", "share_of_atoms": 0.056, "formation_energy_eV_per_atom": -0.746, "structure_is_from": "the Materials Project"}], "energy_above_that_mixture_meV_per_atom": 70}, "notes_on_the_results": {"notes": ["The states at the Fermi level are averaged over about 0.1 eV. The mesh of k-points doesn't resolve so few, so they and the Sommerfeld coefficient are only rough.", "Through its 6 As, Sr1 shares faces with 4 Sr, edges with 2 Sr, and corners with 10 Sr (Sr–As–Sr 120 to 148°) and 8 Si. Through its 6 As, Sr2 shares faces with 2 Sr, edges with 4 Sr and 4 Si, and corners with 12 Sr (Sr–As–Sr 120 to 166°). Through its 7 As, Sr3 shares faces with 5 Sr, edges with 4 Sr and 2 Si, and corners with 9 Sr and 4 Si. Through its 4 As, Si shares edges with 6 Sr, and corners with 8 Sr and 2 Si (Si–As–Si 106°).", "The formation energy is relative to fcc Sr (ferromagnetic in r²SCAN+rVV10, unlike the real metal; the moments lower that metal by about 8 meV per Sr atom), diamond Si and grey As.", "Another structure of this formula, one built by analogy with a form of Sr₅Sn₂As₆, in space group Pbam too but with its atoms arranged differently, lies 22 meV per atom below the crystal. That structure has a formation energy of −1.060 eV per atom and 26.8 Å³ per atom, and is listed with 26 atoms in its primitive cell. On its own mesh of k-points, that structure's gap is 0.3 eV in r²SCAN+rVV10 (a full calculation, which looks between those k-points, may find it up to 1 eV narrower, or closed).", "No moments survive from a start with parallel spins.", "It has no gap, as the valence and conduction bands overlap, by at least 0.05 eV.", "Its bands, in r²SCAN+rVV10, touch or overlap only slightly, and that functional can close a real gap."], "on_the_method": {"known_error": "On compounds with a large volume per atom in our tests, it missed measured formation enthalpies by 0.06 eV per atom and volumes by 1.7% on average. Its competing phases and elements may have used any of our builds. Put on one zero, their energies agreed within 0.13 meV per atom in nine of ten, but about one magnetic run in fifty ended in another state."}}, "run_times": {"relaxation_and_ground_state": ["The learned potential PET-MAD, first guess at the structure, which DFT may not use (26 atoms): 16 s on 4 vCPUs (AMD EPYC).", "r²SCAN+rVV10 single point (26 atoms, 12 k-points, spin-polarised): 47 s on 4 vCPUs (Intel Xeon).", "r²SCAN+rVV10 single point, 3 runs (26 atoms): from 21 s (60 k-points, light settings) to 36 s (144 k-points) on 16 vCPUs (Intel Xeon), summing to 84 s.", "r²SCAN+rVV10 relaxation (26 atoms, 56 k-points, 8 steps): 51 s on 16 vCPUs (Intel Xeon).", "r²SCAN+rVV10 single point with band energies, 2 runs (26 atoms, 84 k-points): 47 s (bands at 15 k-points) and 55 s (bands at 84 k-points) on 16 vCPUs (Intel Xeon).", "Together these used 67 vCPU-minutes."]}}